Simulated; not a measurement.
{"formula": "CaZn2(PO4)2", "space_group": "P-1", "property": "phonon spectrum", "method": {"name": "harmonic phonons by finite displacements in r²SCAN", "program": "The DFT code for the forces and phonopy 4.13 for the interpolation, with our own scripts for the force constants and sums", "known_error": "In our tests of r²SCAN on insulators without moments, the highest optical frequency at Γ, without any longitudinal shift, was typically 1.3% from the measured one (91 crystals) and the entropy at 298 K 1.2% (62), with nine in ten within about 6 and 4%, but one soft polar mode was 30% too low."}, "notes": ["The force constants are from frozen waves at 8 distinct wavevectors, on a superlattice that is at least 9 Å across.", "The LO–TO splitting is from Born charges and ε∞ found by perturbation theory with r²SCAN.", "The optical frequencies at Γ are without the shift of the longitudinal modes.", "On a superlattice under 10 Å across the displacements may be off by 5% or more, since it has few of the long waves on which they rest.", "The sums over the modes are given whether or not the crystal survives to each temperature, and leave out anharmonicity and thermal expansion.", "An instability between the calculated wavevectors could be missed, as could a weak one to a uniform strain.", "The Debye temperature is that of a Debye spectrum with the same mean frequency, and can lie far from the usual one, which rests on the sound waves.", "The dispersion's lines are in the reciprocal axes of the conventional cell, and run from Γ up to the wave that doubles the primitive cell. A point with * is interpolated, which is least sure for the lowest branches, and can make a real mode imaginary. At ζ = 0 the longitudinal modes have their shift for that direction. On a superlattice under 10 Å across, a low mode with * can be off by half or more, as one was in our test of HfVGe.", "Wavevectors q are in the reciprocal axes of the conventional cell.", "The remaining notes are on the crystal's structure and ground state.", "The gap in r²SCAN is typically 20 to 30% too narrow, by our tests."], "values": {"has_imaginary_modes": false, "highest_frequency_cm-1": 1195, "optical_frequencies_at_gamma_cm-1": [69, 78, 80, 93, 95, 117, 117, 130, 135, 144, 148, 154, 155, 160, 168, 176, 179, 185, 187, 188, 194, 200, 214, 220, 237, 239, 247, 256, 257, 261, 268, 306, 316, 326, 337, 343, 349, 357, 364, 392, 392, 408, 423, 481, 485, 518, 521, 549, 550, 570, 571, 596, 599, 600, 611, 621, 624, 644, 652, 937, 938, 940, 971, 974, 990, 992, 1012, 1015, 1030, 1062, 1068, 1078, 1088, 1141, 1161], "highest_longitudinal_frequency_at_gamma_cm-1": 1195, "frequencies_at_zone_boundary_cm-1": {"q = (0, 1/2, 0)": [46, 51, 63, 66, 82, 85, 96, 102, 103, 112, 119, 126, 137, 142, 145, 156, 166, 166, 170, 182, 186, 188, 198, 211, 213, 215, 233, 235, 246, 247, 253, 263, 264, 272, 306, 322, 334, 335, 338, 347, 362, 364, 392, 397, 414, 420, 484, 485, 516, 526, 546, 559, 565, 567, 596, 600, 609, 609, 622, 630, 647, 654, 936, 940, 956, 973, 986, 988, 998, 1015, 1016, 1036, 1060, 1076, 1106, 1110, 1129, 1174], "q = (0, 0, 1/2)": [47, 61, 63, 70, 82, 93, 93, 99, 105, 109, 120, 125, 138, 142, 148, 165, 167, 170, 173, 185, 185, 186, 193, 193, 210, 226, 229, 231, 237, 239, 255, 264, 272, 286, 310, 316, 330, 334, 347, 347, 363, 365, 392, 393, 413, 421, 484, 485, 517, 526, 551, 553, 569, 571, 597, 597, 608, 612, 621, 625, 651, 654, 938, 941, 960, 972, 979, 988, 1013, 1015, 1027, 1027, 1068, 1078, 1080, 1092, 1141, 1181], "q = (1/2, 1/2, 1/2)": [55, 75, 79, 83, 87, 92, 92, 113, 117, 119, 123, 126, 132, 133, 145, 154, 157, 161, 175, 178, 179, 182, 197, 205, 206, 222, 222, 236, 241, 246, 255, 255, 269, 275, 302, 315, 332, 339, 345, 346, 356, 358, 396, 403, 418, 421, 489, 492, 518, 522, 556, 557, 567, 570, 591, 593, 608, 609, 626, 629, 650, 651, 934, 934, 947, 970, 970, 992, 1000, 1027, 1038, 1052, 1084, 1090, 1092, 1117, 1139, 1148], "q = (0, 1/2, 1/2)": [60, 61, 68, 75, 83, 87, 92, 96, 104, 109, 115, 127, 133, 141, 153, 158, 159, 167, 177, 179, 182, 190, 194, 196, 213, 216, 224, 229, 235, 247, 256, 260, 261, 290, 306, 319, 332, 336, 344, 346, 368, 376, 392, 397, 413, 424, 480, 486, 517, 522, 550, 555, 562, 570, 597, 602, 603, 613, 622, 629, 644, 668, 938, 940, 945, 971, 977, 991, 994, 1014, 1018, 1043, 1060, 1076, 1095, 1105, 1142, 1185], "q = (1/2, 0, 0)": [68, 74, 74, 81, 86, 97, 104, 109, 113, 114, 123, 126, 135, 139, 144, 151, 152, 168, 173, 176, 184, 188, 202, 204, 212, 212, 216, 231, 232, 239, 241, 266, 275, 293, 294, 320, 334, 337, 343, 349, 357, 358, 399, 404, 417, 418, 486, 490, 521, 522, 555, 561, 565, 566, 591, 596, 605, 613, 625, 627, 650, 651, 936, 936, 943, 970, 970, 992, 1000, 1028, 1046, 1060, 1078, 1080, 1105, 1114, 1137, 1143], "q = (1/2, 1/2, 0)": [68, 70, 78, 84, 89, 91, 102, 111, 113, 117, 125, 132, 134, 136, 144, 145, 154, 158, 170, 175, 181, 185, 202, 202, 217, 219, 224, 228, 233, 239, 250, 259, 277, 285, 309, 317, 330, 334, 345, 345, 354, 359, 400, 401, 420, 420, 484, 496, 518, 528, 553, 557, 566, 568, 591, 591, 602, 617, 622, 628, 648, 655, 934, 937, 941, 970, 970, 992, 1004, 1024, 1041, 1051, 1081, 1085, 1102, 1121, 1135, 1148], "q = (1/2, 0, 1/2)": [72, 73, 78, 79, 86, 92, 96, 118, 118, 120, 123, 126, 129, 134, 146, 153, 155, 167, 171, 176, 179, 194, 197, 207, 213, 214, 218, 231, 234, 241, 252, 254, 272, 281, 299, 318, 336, 337, 343, 348, 356, 358, 401, 403, 417, 421, 487, 488, 514, 525, 553, 561, 567, 568, 594, 595, 602, 614, 627, 629, 648, 652, 930, 936, 943, 970, 970, 996, 999, 1026, 1057, 1061, 1077, 1080, 1088, 1117, 1135, 1152]}, "dispersion_cm-1": {"(ζ, 0, 0)": {"ζ = 0": [0, 0, 0, 69, 79, 80, 93, 95, 117, 117, 130, 135, 145, 148, 154, 157, 161, 168, 176, 181, 185, 187, 188, 200, 205, 214, 220, 239, 247, 249, 257, 259, 268, 297, 306, 325, 330, 337, 347, 349, 357, 364, 392, 393, 410, 423, 485, 485, 519, 521, 549, 550, 570, 571, 597, 599, 609, 611, 624, 636, 644, 655, 937, 940, 941, 971, 974, 990, 996, 1012, 1030, 1050, 1064, 1078, 1088, 1122, 1141, 1163], "ζ = 1/4*": [45, 60, 71, 73, 89, 92, 102, 107, 112, 116, 123, 127, 135, 141, 150, 152, 160, 166, 172, 180, 183, 186, 191, 197, 204, 219, 221, 234, 237, 240, 249, 265, 276, 294, 302, 322, 330, 336, 346, 350, 356, 362, 395, 400, 413, 421, 484, 489, 519, 522, 553, 555, 566, 567, 593, 598, 606, 612, 621, 636, 648, 653, 936, 938, 942, 970, 973, 992, 997, 1027, 1035, 1056, 1067, 1084, 1091, 1118, 1137, 1155], "ζ = 1/2": [68, 74, 74, 81, 86, 97, 104, 109, 113, 114, 123, 126, 135, 139, 144, 151, 152, 168, 173, 176, 184, 188, 202, 204, 212, 212, 216, 231, 232, 239, 241, 266, 275, 293, 294, 320, 334, 337, 343, 349, 357, 358, 399, 404, 417, 418, 486, 490, 521, 522, 555, 561, 565, 566, 591, 596, 605, 613, 625, 627, 650, 651, 936, 936, 943, 970, 970, 992, 1000, 1028, 1046, 1060, 1078, 1080, 1105, 1114, 1137, 1143]}, "(0, ζ, 0)": {"ζ = 0": [0, 0, 0, 69, 79, 80, 93, 95, 117, 117, 130, 136, 144, 148, 154, 158, 160, 168, 176, 179, 187, 188, 190, 200, 214, 214, 236, 239, 241, 247, 256, 257, 262, 268, 306, 324, 337, 338, 343, 349, 364, 364, 392, 396, 409, 423, 483, 485, 519, 521, 549, 556, 570, 571, 599, 599, 605, 611, 624, 626, 644, 655, 937, 940, 951, 971, 986, 990, 1005, 1012, 1019, 1030, 1066, 1078, 1088, 1123, 1141, 1162], "ζ = 1/4*": [28, 30, 54, 70, 80, 82, 86, 98, 114, 118, 119, 126, 141, 147, 153, 154, 162, 168, 173, 181, 186, 189, 198, 203, 213, 216, 232, 239, 241, 246, 252, 263, 265, 269, 307, 323, 333, 338, 342, 348, 363, 364, 392, 396, 411, 422, 484, 485, 517, 524, 547, 557, 568, 569, 596, 600, 606, 611, 622, 629, 646, 655, 936, 940, 953, 972, 986, 988, 1002, 1014, 1017, 1033, 1062, 1077, 1096, 1119, 1134, 1169], "ζ = 1/2": [46, 51, 63, 66, 82, 85, 96, 102, 103, 112, 119, 126, 137, 142, 145, 156, 166, 166, 170, 182, 186, 188, 198, 211, 213, 215, 233, 235, 246, 247, 253, 263, 264, 272, 306, 322, 334, 335, 338, 347, 362, 364, 392, 397, 414, 420, 484, 485, 516, 526, 546, 559, 565, 567, 596, 600, 609, 609, 622, 630, 647, 654, 936, 940, 956, 973, 986, 988, 998, 1015, 1016, 1036, 1060, 1076, 1106, 1110, 1129, 1174]}, "(0, 0, ζ)": {"ζ = 0": [0, 0, 0, 69, 78, 80, 93, 95, 117, 118, 130, 135, 147, 148, 154, 157, 163, 168, 176, 182, 187, 188, 188, 200, 214, 218, 220, 239, 239, 247, 257, 261, 268, 288, 306, 317, 328, 337, 347, 349, 364, 369, 392, 393, 410, 423, 482, 485, 521, 522, 549, 556, 570, 572, 596, 599, 611, 611, 622, 624, 644, 658, 937, 939, 958, 971, 977, 990, 1012, 1014, 1026, 1030, 1062, 1078, 1088, 1092, 1141, 1181], "ζ = 1/4*": [30, 34, 53, 69, 83, 87, 93, 93, 108, 116, 124, 130, 140, 148, 157, 160, 164, 170, 178, 181, 185, 187, 190, 199, 209, 218, 227, 234, 241, 245, 256, 264, 268, 286, 308, 317, 329, 336, 346, 348, 363, 367, 392, 393, 411, 422, 483, 485, 518, 525, 549, 556, 569, 571, 596, 599, 608, 612, 621, 625, 647, 656, 937, 940, 959, 972, 978, 989, 1013, 1015, 1026, 1029, 1065, 1077, 1085, 1092, 1141, 1181], "ζ = 1/2": [47, 61, 63, 70, 82, 93, 93, 99, 105, 109, 120, 125, 138, 142, 148, 165, 167, 170, 173, 185, 185, 186, 193, 193, 210, 226, 229, 231, 237, 239, 255, 264, 272, 286, 310, 316, 330, 334, 347, 347, 363, 365, 392, 393, 413, 421, 484, 485, 517, 526, 551, 553, 569, 571, 597, 597, 608, 612, 621, 625, 651, 654, 938, 941, 960, 972, 979, 988, 1013, 1015, 1027, 1027, 1068, 1078, 1080, 1092, 1141, 1181]}}, "density_of_states": {"bin_width_cm-1": 100, "percent_of_modes": [9, 21, 14, 12, 6, 10, 8, 0, 0, 8, 8, 4]}, "mean_frequency_cm-1": 457, "mean_frequency_by_element_cm-1": {"Ca": 202, "Zn": 182, "P": 643, "O": 511}, "debye_temperature_of_the_mean_frequency_K": 877, "widest_gap_cm-1": 260, "branch_groups": [{"branches": 42, "range_cm-1": [0, 379], "kinetic_energy_percent": {"O": 49, "Zn": 27, "Ca": 14}}, {"branches": 4, "range_cm-1": [392, 424], "kinetic_energy_percent": {"O": 90}}, {"branches": 2, "range_cm-1": [480, 496], "kinetic_energy_percent": {"O": 86, "P": 12}}, {"branches": 2, "range_cm-1": [514, 529], "kinetic_energy_percent": {"O": 75, "P": 23}}, {"branches": 4, "range_cm-1": [546, 572], "kinetic_energy_percent": {"O": 85, "P": 12}}, {"branches": 6, "range_cm-1": [589, 637], "kinetic_energy_percent": {"O": 76, "P": 21}}, {"branches": 2, "range_cm-1": [644, 670], "kinetic_energy_percent": {"O": 82, "P": 15}}, {"branches": 3, "range_cm-1": [930, 960], "kinetic_energy_percent": {"O": 82, "P": 17}}, {"branches": 13, "range_cm-1": [969, 1195], "kinetic_energy_percent": {"O": 66, "P": 34}}], "zero_point_energy_meV_per_atom": 85.0, "vibrational_free_energy_meV_per_atom": {"50 K": 85, "100 K": 83, "200 K": 74, "298 K": 58, "600 K": -22, "1000 K": -182}, "vibrational_entropy_J_per_K_mol_atoms": {"50 K": 1.4, "100 K": 5.1, "200 K": 12.4, "298 K": 18.4, "600 K": 32.1, "1000 K": 43.8}, "isochoric_heat_capacity_J_per_K_mol_atoms": {"50 K": 3.1, "100 K": 7.7, "200 K": 13.5, "298 K": 16.9, "600 K": 21.8, "1000 K": 23.7}, "isochoric_specific_heat_at_298_K_J_per_g_K": 0.61, "mean_on_site_force_constant_N_per_m": {"Ca": 111, "Zn": 185, "P": 1016, "O": 345}, "rms_displacement_along_one_axis_at_298_K_Å": {"Ca": 0.093, "Zn": 0.099, "P": 0.079, "O": 0.105}, "rms_displacement_along_one_axis_at_0_K_Å": {"Ca": 0.05, "Zn": 0.045, "P": 0.041, "O": 0.06}, "rms_displacement_by_axis_at_298_K_Å": {"Ca": {"a": 0.098, "b": 0.093, "c": 0.084}, "Zn": {"a": 0.095, "b": 0.093, "c": 0.097}, "P": {"a": 0.076, "b": 0.081, "c": 0.078}, "O": {"a": 0.103, "b": 0.103, "c": 0.104}}}, "structure": {"cell": {"a": 4.963, "b": 8.411, "c": 8.955, "alpha": 113.74, "beta": 102.32, "gamma": 94.29}, "sites": [["Ca", "2i", 0.2236, 0.2319, 0.0552], ["Zn", "2i", 0.1631, 0.4213, 0.7156], ["Zn", "2i", 0.3795, 0.11, 0.4134], ["P", "2i", 0.1101, 0.7802, 0.6932], ["P", "2i", 0.3144, 0.7071, 0.1785], ["O", "2i", -0.0073, 0.6697, 0.1471], ["O", "2i", 0.0094, 0.3857, 0.293], ["O", "2i", 0.0405, 0.9395, 0.8299], ["O", "2i", 0.0588, 0.2259, 0.4792], ["O", "2i", 0.3793, 0.7539, 0.0425], ["O", "2i", 0.4243, 0.7876, 0.7025], ["O", "2i", 0.4352, 0.8674, 0.3556], ["O", "2i", 0.4365, 0.5495, 0.1948]], "relaxed_in": "r²SCAN", "starting_structure": "a calculated one from the Materials Project"}, "ground_state": {"method": "r²SCAN", "program": "dft", "energy_above_hull_meV_per_atom": 0, "magnetic_order": "none"}, "notes_on_the_results": {"notes": ["The zone's boundary is listed only where a wave doubles the cell. The softest mode there has 40% of its kinetic energy on Zn, 34% on O and 17% on P, and moves the atoms mostly along a."]}, "run_times": {"this_property": ["r²SCAN single point, 352 runs: from 10 s (26 atoms, 48 k-points) to 49 s (52 atoms, 24 k-points) on 16 vCPUs (AMD EPYC), summing to 2.4 h.", "r²SCAN DFPT permittivity and Born charges with their ground state (26 atoms, 40 k-points, further k-points of its own for the field's response): 35 s on 16 vCPUs (AMD EPYC).", "phonopy, phonon spectrum and thermal properties from given force constants (26 atoms): 39 s on 4 vCPUs (Intel Xeon).", "phonopy, phonon density of states from given force constants (26 atoms): 13 s on 4 vCPUs (Intel Xeon).", "phonopy, phonon dispersion from given force constants (26 atoms): 2 s on 4 vCPUs (Intel Xeon).", "Together these used 38 vCPU-hours."]}}